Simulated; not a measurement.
{"formula": "Y8Ge3PS4", "space_group": "R-3m", "property": "relaxed structure and formation energy", "method": {"name": "r²SCAN", "program": "dft", "known_error": "On compounds other than oxides and halides in our tests, it missed measured formation enthalpies by 0.06 eV per atom and volumes by 1.6% on average. Its competing phases and elements may have used any of our builds. Put on one zero, their energies agreed within 0.13 meV per atom in nine of ten, but about one magnetic run in fifty ended in another state."}, "notes": ["A learned potential took the relaxation's first steps, and DFT finished it. No distortion of lower symmetry was looked for, except any that an order of spins or orbitals brings, so the crystal may be unstable against one.", "The hull is built from a list of measured and predicted phases of these elements, in the same method. Most of those were relaxed by a learned potential and then loosely by DFT, which in a few left the potential's cell as it was.", "In our tests the cohesive energies of 22 transition metals missed by 0.4 eV per atom on average, and a compound carries its elements' errors in proportion.", "The states at the Fermi level are averaged over about 0.1 eV.", "A label such as Y1 counts that element's sites, in the structure's order.", "Our list of phases has no other structure of this formula, so none was compared."], "structure": {"cell": {"a": 8.082, "c": 19.738}, "sites": [["Y", "6c", 0, 0, 0.2489], ["Y", "18h", 0.1663, 0.8337, 0.5811], ["Ge", "9d", 0.5, 0, 0.5], ["P", "3b", 0, 0, 0.5], ["S", "3a", 0, 0, 0], ["S", "9e", 0.5, 0, 0]], "relaxed_in": "r²SCAN", "before_relaxation": {"source": "a calculated one from the Alexandria database", "space_group": "R-3m", "cell": {"a": 8.081, "c": 19.77}, "sites": [["Y", "6c", 0, 0, 0.2499], ["Y", "18h", 0.1658, 0.8342, 0.5817], ["Ge", "9d", 0.5, 0, 0.5], ["P", "3b", 0, 0, 0.5], ["S", "3a", 0, 0, 0], ["S", "9e", 0.5, 0, 0]]}}, "values": {"formation_energy_eV_per_atom": -1.817, "energy_above_hull_meV_per_atom": 18, "cohesive_energy_eV_per_atom": 5.55, "band_gap_eV": 0.0, "states_at_fermi_level_per_eV_per_atom": 0.17, "unenhanced_sommerfeld_coefficient_mJ_per_K2_per_mol_of_atoms": 0.39, "density_g_per_cm3": 4.86, "volume_Å3_per_atom": 23.26, "magnetic_order": "none", "dimensions_of_bonding": 3, "is_polar": false, "nearest_neighbours_Å": {"Y–Ge": 2.83, "Y–P": 2.83, "Y–S": 2.87}, "neighbours": {"Y1": "3 Ge at 2.84 Å and 3 S at 2.87 Å", "Y2": "1 P at 2.83 Å, 2 Ge at 2.83 Å and 3 S at 2.88 Å [YPS₃, with angles of 89, 90 and 179°]", "Ge": "6 Y (4 at 2.83 and 2 at 2.84 Å) [octahedron]", "P": "6 Y at 2.83 Å [PY₆ octahedron]", "S1": "6 Y at 2.88 Å [SY₆ octahedron]", "S2": "6 Y (2 at 2.87 and 4 at 2.88 Å) [SY₆ octahedron]"}, "shortest_distances_of_other_pairs_Å": {"Y–Y": 3.96}, "lowest_mixture_of_other_formulas": [{"formula": "Y2GeS", "space_group": "I4_1/amd", "share_of_atoms": 0.625, "formation_energy_eV_per_atom": -1.729, "structure_is_from": "Alexandria"}, {"formula": "Y3GeS2", "space_group": "Immm", "share_of_atoms": 0.188, "formation_energy_eV_per_atom": -1.944, "structure_is_by_analogy": true}, {"formula": "Y3P2S", "space_group": "Immm", "share_of_atoms": 0.188, "formation_energy_eV_per_atom": -2.08, "structure_is_from": "OQMD"}], "energy_above_that_mixture_meV_per_atom": 18}, "notes_on_the_results": {"notes": ["Through its 3 S, Y1 shares edges with 3 Y, and corners with 9 Y (Y–S–Y 89 to 180°). Through its 1 P and 3 S, Y2 shares edges with 5 Y, and corners with 10 Y (Y–P/S–Y 89 to 180°). That count leaves out Ge.", "The formation energy is relative to hcp Y (ferromagnetic in r²SCAN, unlike the real metal; the moments lower that metal by about 40 meV per Y atom), diamond Ge, black P (measured enthalpies usually start from red P or else from white P, which lies higher) and orthorhombic S₈.", "No lower state came from starting with parallel spins."]}, "run_times": {"relaxation_and_ground_state": ["The learned potential PET-MAD, first guess at the structure, which DFT may not use (16 atoms): 10 s on 4 vCPUs (Intel Xeon).", "r²SCAN single point, 2 runs (16 atoms): 15 s (3×3×3 k-mesh, spin-polarised) and 16 s (108 k-points, light settings) on 4 vCPUs (AMD EPYC).", "r²SCAN single point, 3 runs (16 atoms): from 8 s (108 k-points, spin-polarised, light settings) to 16 s (676 k-points) on 16 vCPUs (AMD EPYC), summing to 33 s.", "r²SCAN relaxation (16 atoms, 5×5×5 k-mesh, 5 steps): 13 s on 16 vCPUs (AMD EPYC).", "r²SCAN single point with band energies (16 atoms, 5×5×5 k-mesh, bands at 65 k-points): 14 s on 16 vCPUs (AMD EPYC).", "Together these used 19 vCPU-minutes."]}}